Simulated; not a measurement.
{"formula": "Cu2SiS3", "space_group": "Cc", "property": "thermal expansion", "method": {"name": "the quasi-harmonic approximation to first order (Grüneisen's relation), by finite displacements in r²SCAN", "program": "The DFT code for the forces and stresses, with our own scripts for the phonons and their sums", "known_error": "In our test of r²SCAN on 31 insulators without moments, mostly simple and all bonded in three dimensions, the mean coefficient near 300 K was typically 9% from the measured one, and nine in ten were within 20%, while the seven whose axes were compared, all uniaxial, were typically 1 × 10⁻⁶/K off along an axis and 4 at worst, which a crystal that expands more may exceed."}, "notes": ["The phonons are frozen waves at 4 special wavevectors, in supercells of up to 24 atoms, with the crystal pulled and pushed by up to 0.8%.", "The modes and the stiffness are kept as at 0 K, so above 300 K a real crystal's coefficient usually rises further than these do.", "The full quasi-harmonic approximation, which lets the crystal soften as it swells, tends to overshoot in insulators. Here the full approximation takes each frequency as a straight line in the strain. In our test on seven cubic crystals, a fifth to a third of its rise over the first-order value came from that simplification.", "The listed modes are at the volume of 0 K, and their Grüneisen parameters are for pressure from all sides. A single mode's is less sure than a group's, above all at a low frequency.", "Left out are defects, melting and other changes of phase, and any anharmonicity beyond the modes' shift with strain.", "A mean coefficient is over the directions, and at one temperature unless a range is named. The bulk moduli are Reuss's bound. Those at 0 and 300 K are the static lattice's at those temperatures' volumes, so they have only the softening that comes from swelling. The modes are grouped by frequency, and their Grüneisen parameters are weighted by heat capacity. Those, the thermal pressures and any compliances are at the volume of 0 K with zero-point motion, and the mean coefficient is the thermal pressure over three times the modulus there.", "Wavevectors q are in the reciprocal axes of the conventional cell. After ≡ comes the shortest equivalent one.", "The remaining notes are on the crystal's structure and ground state.", "r²SCAN puts Cu's and Ag's filled d levels too high, so such a compound's gap is typically 0.6 to 1.1 eV too narrow, and can close."], "caution": "Some of these results are doubtful; see the notes after them.", "structure": {"cell": {"a": 6.308, "b": 11.103, "c": 6.288, "beta": 108.32}, "sites": [["Cu", "4a", 0, 0.0875, 0], ["Cu", "4a", 0, 0.2549, 0.4969], ["Si", "4a", 0.0215, 0.4152, 0.0197], ["S", "4a", 0.3716, 0.4158, 0.1168], ["S", "4a", 0.3821, 0.2387, 0.6171], ["S", "4a", 0.387, 0.0758, 0.1442]], "relaxed_in": "r²SCAN", "starting_structure": "a calculated one from the Materials Project"}, "values": {"mean_linear_expansion_at_300_K_1e-6_per_K": 11.1, "expansion_by_axis_at_300_K_1e-6_per_K": {"a": 9.7, "b": 12.9, "c": 7.6}, "principal_expansions_at_300_K_1e-6_per_K": [5.3, 12.9, 15.0], "mean_linear_expansion_by_temperature_1e-6_per_K": {"100 K": 5.6, "200 K": 9.6, "300 K": 11.1, "400 K": 11.7, "500 K": 12.0, "700 K": 12.3, "1000 K": 12.5, "1300 K": null}, "mean_linear_expansion_from_300_to_1000_K_1e-6_per_K": 12.2, "fully_quasi_harmonic_expansion_at_300_K_1e-6_per_K": 11.7, "mean_gruneisen_parameter_at_300_K": 1.38, "mean_frequency_by_third_of_the_modes_cm-1": {"lowest": 90, "middle": 231, "highest": 403}, "gruneisen_parameter_by_third_of_the_modes": {"lowest": 1.0, "middle": 1.8, "highest": 1.4}, "part_of_mean_expansion_by_third_of_the_modes_1e-6_per_K": {"lowest": 3.1, "middle": 4.8, "highest": 3.1}, "thermal_pressure_at_300_K_MPa_per_K": 2.9, "zero_point_swelling_percent_of_volume": 0.68, "volume_at_300_K_Å3_per_atom": 17.65, "density_at_300_K_g_per_cm3": 3.94, "static_bulk_modulus_GPa": 88, "bulk_modulus_at_0_K_GPa": 86, "bulk_modulus_at_300_K_GPa": 83, "heat_capacity_at_constant_pressure_at_300_K_J_per_K_mol_atoms": 22.1, "specific_heat_at_300_K_J_per_g_K": 0.527, "calculated_wavevectors": [{"at": "q = (1, 0, 0) ≡ (0, 1, 0)", "percent_of_zone": 25.0, "modes_as_cm-1_and_gruneisen_parameter": [[58, -0.1], [62, 0.2], [69, 0.7], [72, 0.4], [77, 0.5], [79, 0.8], [83, 0.3], [88, 1.4], [96, 0.9], [111, 2.1], [118, 1.4], [130, 2.3], [152, 1.4], [170, 2.8], [175, 1.41], [192, 1.47], [216, 1.08], [236, 1.58], [245, 2.53], [256, 2.3], [263, 1.9], [273, 1.86], [285, 1.61], [289, 1.59], [296, 1.49], [296, 1.57], [314, 1.6], [317, 1.32], [354, 1.66], [357, 1.31], [378, 1.98], [418, 1.29], [491, 1.08], [504, 1.0], [553, 0.96], [569, 0.91]]}, {"at": "q = (1/2, 1/2, 0)", "percent_of_zone": 25.0, "modes_as_cm-1_and_gruneisen_parameter": [[65, 0.0], [68, 0.3], [77, 0.4], [77, 1.1], [79, 0.6], [86, 0.9], [87, 1.4], [90, 2.0], [102, 1.7], [107, 2.1], [125, 2.1], [127, 1.8], [151, 1.4], [176, 1.64], [184, 2.18], [198, 1.15], [215, 1.23], [239, 1.86], [241, 2.01], [248, 2.25], [270, 1.75], [277, 1.89], [283, 1.71], [290, 1.62], [299, 1.48], [300, 1.45], [311, 1.61], [316, 1.38], [338, 1.38], [350, 1.66], [379, 1.96], [419, 1.32], [477, 1.16], [507, 1.01], [557, 0.94], [572, 0.91]]}, {"at": "q = (1, 0, 1/2) ≡ (0, 1, 1/2)", "percent_of_zone": 25.0, "modes_as_cm-1_and_gruneisen_parameter": [[70, 0.6], [70, 0.6], [76, 0.5], [76, 0.5], [82, 0.4], [82, 0.4], [93, 2.4], [93, 2.4], [107, 1.1], [107, 1.1], [123, 1.8], [123, 1.8], [179, 1.14], [179, 1.14], [183, 1.89], [183, 1.89], [219, 1.56], [219, 1.56], [250, 2.25], [250, 2.25], [275, 1.84], [275, 1.84], [290, 1.77], [290, 1.77], [294, 1.44], [294, 1.44], [304, 1.58], [304, 1.58], [349, 1.42], [349, 1.42], [404, 1.59], [404, 1.59], [500, 1.03], [500, 1.03], [555, 0.94], [555, 0.94]]}, {"at": "q = (1/2, 1/2, 1/2)", "percent_of_zone": 25.0, "modes_as_cm-1_and_gruneisen_parameter": [[68, -0.1], [70, -0.1], [74, 0.4], [76, 0.7], [78, 0.5], [82, 0.9], [86, 1.7], [88, 2.2], [100, 1.2], [108, 0.9], [117, 1.7], [122, 1.4], [177, 1.09], [178, 0.99], [183, 1.89], [186, 2.17], [217, 1.91], [220, 1.63], [245, 2.27], [250, 2.28], [268, 1.87], [275, 1.82], [278, 1.81], [285, 1.76], [295, 1.64], [303, 1.55], [312, 1.5], [314, 1.39], [352, 1.44], [356, 1.44], [401, 1.58], [402, 1.6], [497, 1.02], [498, 1.02], [558, 0.95], [568, 0.92]]}]}, "measured": ["Measured: density 3.63 g/cm³ (low-temperature)."], "ground_state": {"method": "r²SCAN", "program": "dft", "energy_above_hull_meV_per_atom": 6, "magnetic_order": "none"}, "notes_on_the_results": {"notes": ["As a check, a set that samples the zone more coarsely (one special wavevector, in a supercell of 24 atoms) gives a mean coefficient of 11.4 × 10⁻⁶/K and a mean Grüneisen parameter of 1.42, both at 300 K. In one direction the two sets' coefficients differ by up to 1.0 × 10⁻⁶/K. Both sets were chosen by the learned potentials PET-OMAD and PET-MAD, which give 8.7 and 10.6 × 10⁻⁶/K for the mean coefficient at 300 K, on structures that the potentials relaxed and DFT didn't.", "By 1300 K its length in one direction has changed by over 1.7%, beyond which this first-order theory isn't trusted. At face value, and if the crystal stays solid, its mean coefficient is 12.6 × 10⁻⁶/K at 1300 K, which isn't counted as a result.", "In the coarser set of wavevectors, the Grüneisen parameters of the groups of modes differ by up to 0.14, and their mean frequencies by up to 1%.", "Modes with a negative Grüneisen parameter cancel under 1% of what the rest adds to the mean coefficient. In the coarser set that share is 0%.", "In so low a symmetry the expansion's principal directions needn't be the cell's axes. That of the lowest coefficient lies at 42° to a, 90° to b and 29° to c, and that of the highest at 48° to a, 90° to b and 61° to c. At the rate that holds at 300 K, β changes by −0.52° for each 1000 K.", "In DFT the crystal has no imaginary mode at the wavevectors that were calculated for these numbers, near the volume that zero-point motion gives it. It is stable throughout the zone in the learned potentials PET-OMAD, PET-MAD and PET-OMat, on structures that the potentials relaxed and DFT didn't.", "A separate calculation of its harmonic spectrum, by frozen waves, found no imaginary mode at its own wavevectors."]}, "run_times": {"this_property": ["The learned potential PET-OMAD, relaxation, and quasi-harmonic phonons in supercells (12-atom unit cell): 2.8 min on 4 vCPUs (AMD EPYC).", "The learned potential PET-MAD, relaxation, and quasi-harmonic phonons in supercells (12-atom unit cell): 3.7 min on 4 vCPUs (AMD EPYC).", "The learned potential PET-OMat, relaxation, and quasi-harmonic phonons in supercells (12-atom unit cell): 2.4 min on 4 vCPUs (AMD EPYC).", "r²SCAN single point, 64 runs (12 atoms, 5×5×5 k-mesh): 11 to 47 s each on 4 vCPUs, summing to 29 min.", "r²SCAN single point, 864 runs (24 atoms): from 9 s (60 k-points) to 57 s (75 k-points) on 16 vCPUs, summing to 5.8 h.", "Together these used 95 vCPU-hours."]}}